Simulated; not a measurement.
{"formula": "HgZn2S3", "space_group": "Fdd2", "property": "electric field gradients and quadrupole couplings", "method": {"name": "r²SCAN", "program": "dft", "known_error": "These runs use's own PAW data, which differ from the ground state's."}, "notes": ["The gradients are for atoms at rest. Vzz is the tensor's principal value of largest size. A coupling is the size of eQVzz/h, for the isotope's tabulated quadrupole moment Q (Stone, IAEA, INDC(NDS)-0833, 2021). A site's number counts its element's sites in the structure's order.", "Spin–orbit coupling is left out, which can move the gradients at and beside Hg. In our tests it moved some heavy elements' by next to nothing, and Bi's in Bi₂Se₃ by over half.", "We haven't compared a gradient at Hg with measurement, so the known error doesn't cover it.", "The remaining notes are on the crystal's structure and ground state.", "The gap in r²SCAN is typically 20 to 30% too narrow, by our tests."], "caution": "Some of these results are doubtful; see the notes after them.", "structure": {"cell": {"a": 7.88, "b": 23.652, "c": 11.056}, "sites": [["Hg", "16b", 0.0033, 0.1707, 0], ["Zn", "8a", 0, 0, 0.4993], ["Zn", "8a", 0, 0, 0.9994], ["Zn", "16b", 0.0003, 0.165, 0.4996], ["S", "16b", 0.0012, 0.2584, 0.1338], ["S", "16b", 0.0161, 0.4207, 0.6224], ["S", "16b", 0.0174, 0.0824, 0.617]], "relaxed_in": "r²SCAN", "starting_structure": "a calculated one from the Alexandria database"}, "values": {"sites": {"Hg": {"Vzz_1e21_V_per_m2": 3.79, "asymmetry": 0.12, "Vzz_axis": "at 49° to its shortest bond (to S)", "isotope": "201Hg", "quadrupole_coupling_size_MHz": 35.5, "highest_NQR_line_MHz": 17.8}, "Zn1": {"Vzz_1e21_V_per_m2": 1.26, "asymmetry": 0.55, "isotope": "67Zn", "quadrupole_coupling_size_MHz": 3.72, "highest_NQR_line_MHz": 1.06}, "Zn2": {"Vzz_1e21_V_per_m2": -0.75, "asymmetry": 0.72, "isotope": "67Zn", "quadrupole_coupling_size_MHz": 2.2, "highest_NQR_line_MHz": 0.61}, "Zn3": {"Vzz_1e21_V_per_m2": -1.2, "asymmetry": 0.28, "isotope": "67Zn", "quadrupole_coupling_size_MHz": 3.54, "highest_NQR_line_MHz": 1.05}, "S1": {"Vzz_1e21_V_per_m2": 1.73, "asymmetry": 0.58, "isotope": "33S", "quadrupole_coupling_size_MHz": 2.9, "highest_NQR_line_MHz": 1.53}, "S2": {"Vzz_1e21_V_per_m2": -1.8, "asymmetry": 0.83, "isotope": "33S", "quadrupole_coupling_size_MHz": 3.02, "highest_NQR_line_MHz": 1.67}, "S3": {"Vzz_1e21_V_per_m2": 1.92, "asymmetry": 0.17, "isotope": "33S", "quadrupole_coupling_size_MHz": 3.23, "highest_NQR_line_MHz": 1.62}}}, "ground_state": {"method": "r²SCAN", "program": "dft", "energy_above_hull_meV_per_atom": 21, "magnetic_order": "none"}, "notes_on_the_results": {"notes": ["Among the atoms of Hg, Vzz lies along 4 different directions.", "Where the asymmetry is near 1, Vzz's sign and axis say little."]}, "run_times": {"this_property": ["r²SCAN single point with electric field gradients (24 atoms, 96 k-points): 54 s on 4 vCPUs (Intel Xeon)."]}}